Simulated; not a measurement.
{"formula": "Rb2SiTe2S", "space_group": "P-1", "property": "electric field gradients and quadrupole couplings", "method": {"name": "r²SCAN+rVV10", "program": "dft", "known_error": "In our tests on 74 crystals, 83 quadrupole couplings of various elements lay typically 10% from the measured ones, and within 25% four times in five, though small ones can be far off."}, "notes": ["The gradients are for atoms at rest. Vzz is the tensor's principal value of largest size. A coupling is the size of eQVzz/h, for the isotope's tabulated quadrupole moment Q (Stone, IAEA, INDC(NDS)-0833, 2021). A site's number counts its element's sites in the structure's order.", "Spin–orbit coupling is left out, which can move the gradients at and beside Te. In our tests it moved some heavy elements' by next to nothing, and Bi's in Bi₂Se₃ by over half.", "The remaining notes are on the crystal's structure and ground state.", "The gap in r²SCAN+rVV10 is typically 20 to 30% too narrow, by our tests.", "With spin–orbit coupling a gap in r²SCAN+rVV10 is usually too narrow, so it needn't be nearer the real one than the gap without."], "caution": "Some of these results are doubtful; see the notes after them.", "values": {"sites": {"Rb1": {"Vzz_1e21_V_per_m2": 2.59, "asymmetry": 0.85, "Vzz_axis": "at 43° to its shortest bond (to S)", "isotope": "87Rb", "quadrupole_coupling_size_MHz": 8.37, "highest_NQR_line_MHz": 4.66}, "Rb2": {"Vzz_1e21_V_per_m2": 2.88, "asymmetry": 0.98, "isotope": "87Rb", "quadrupole_coupling_size_MHz": 9.3, "highest_NQR_line_MHz": 5.34}, "Si": {"Vzz_1e21_V_per_m2": -2.29, "asymmetry": 0.93}, "Te1": {"Vzz_1e21_V_per_m2": 53.3, "asymmetry": 0.06}, "Te2": {"Vzz_1e21_V_per_m2": 51.4, "asymmetry": 0.12}, "S": {"Vzz_1e21_V_per_m2": -13.1, "asymmetry": 0.5, "isotope": "33S", "quadrupole_coupling_size_MHz": 22.0, "highest_NQR_line_MHz": 11.5}}}, "structure": {"cell": {"a": 7.288, "b": 8.01, "c": 9.328, "alpha": 85.47, "beta": 63.93, "gamma": 66.58}, "sites": [["Rb", "2i", 0.1388, 0.0939, 0.1786], ["Rb", "2i", 0.258, 0.3168, 0.6548], ["Si", "2i", 0.4457, 0.4557, 0.168], ["Te", "2i", 0.2084, 0.6933, 0.3993], ["Te", "2i", 0.4093, 0.8605, 0.77], ["S", "2i", 0.2819, 0.4762, 1.0134]], "relaxed_in": "r²SCAN+rVV10", "starting_structure": "a calculated one from the Open Quantum Materials Database"}, "ground_state": {"method": "r²SCAN+rVV10", "program": "dft", "energy_above_hull_meV_per_atom": 10, "magnetic_order": "none"}, "notes_on_the_results": {"notes": ["Where the asymmetry is near 1, Vzz's sign and axis say little."]}, "run_times": {"this_property": ["r²SCAN+rVV10 single point with electric field gradients (12 atoms, 100 k-points): 14 s on 16 vCPUs (AMD EPYC)."]}}